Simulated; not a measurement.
{"formula": "CsUO3F", "space_group": "P2_1/m", "property": "relaxed structure and formation energy", "method": {"name": "r²SCAN", "program": "dft", "known_error": "On compounds of Pa to Cm in our tests, with or without rVV10, it missed over 50 measured formation enthalpies by 0.07 to 0.08 eV per atom and 147 volumes by 2.2% on average. Its competing phases and elements may have used any of our builds. Put on one zero, their energies agreed within 0.13 meV per atom in nine of ten, but about one magnetic run in fifty ended in another state."}, "notes": ["A learned potential took the relaxation's first steps, and DFT finished it. No distortion of lower symmetry was looked for, except any that an order of spins or orbitals brings, so the crystal may be unstable against one.", "The values with spin–orbit coupling rest on a further run, with no atom moved. All the others leave it out. With Pa to Cm we haven't tested the coupling's effect on the formation energy against measurement, and it can differ much between functionals and between programs.", "The hull is built from a list of measured and predicted phases of these elements, in the same method. Most of those were relaxed by a learned potential and then loosely by DFT, which in a few left the potential's cell as it was.", "In our tests the cohesive energies of Th to Cm missed by up to 1 eV per atom.", "A label such as O1 counts that element's sites, in the structure's order.", "The formation energy is relative to bcc Cs, α-U, O₂ molecules and F₂ molecules.", "Our list of phases has no other structure of this formula, so none was compared.", "Uranium has no stable isotope, so this crystal is radioactive.", "Where empty 5f levels set the gap, that in r²SCAN can be far narrower than a hybrid functional's, and we haven't tested it against measurement.", "With spin–orbit coupling a gap in r²SCAN is usually too narrow, so it needn't be nearer the real one than the gap without."], "structure": {"cell": {"a": 7.639, "b": 3.921, "c": 8.208, "beta": 111.18}, "sites": [["Cs", "2e", 0.194, 0.25, 0.2834], ["U", "2e", 0.338, 0.25, 0.8064], ["O", "2e", 0.1456, 0.25, 0.8909], ["O", "2e", 0.4911, 0.25, 0.6788], ["O", "2e", 0.5309, 0.25, 0.0945], ["F", "2e", 0.829, 0.25, 0.3706]], "relaxed_in": "r²SCAN", "before_relaxation": {"source": "a calculated one, made by putting other elements into a structure from the Materials Project or the Crystallography Open Database and relaxing it with the learned potential PET-OMat", "space_group": "P2_1/m", "cell": {"a": 7.819, "b": 3.989, "c": 8.297, "beta": 110.11}, "sites": [["Cs", "2e", 0.1812, 0.25, 0.2899], ["U", "2e", 0.3444, 0.25, 0.8119], ["O", "2e", 0.1517, 0.25, 0.8953], ["O", "2e", 0.5101, 0.25, 0.6969], ["O", "2e", 0.5601, 0.25, 0.0831], ["F", "2e", 0.8134, 0.25, 0.3769]]}}, "values": {"formation_energy_eV_per_atom": -3.175, "energy_above_hull_meV_per_atom": 26, "cohesive_energy_eV_per_atom": 5.77, "band_gap_eV": 2.34, "gap_is_direct": false, "least_direct_gap_eV": 2.42, "density_g_per_cm3": 6.34, "volume_Å3_per_atom": 19.1, "magnetic_order": "none", "formation_energy_with_spin_orbit_eV_per_atom": -3.197, "band_gap_with_spin_orbit_eV": 1.91, "least_direct_gap_with_spin_orbit_eV": 1.99, "dimensions_of_bonding": 3, "is_polar": false, "nearest_neighbours_Å": {"U–O": 1.83, "U–F": 2.5, "Cs–O": 3.03}, "neighbours": {"Cs": "7 O at 3.03 to 3.45 Å and 3 F (1 at 3.12 and 2 at 3.51 Å)", "U": "5 O (2 at 1.83 to 1.84 and 3 at 2.22 to 2.29 Å, the nearest two 168° apart) and 2 F at 2.50 Å", "O1": "1 U at 1.84 Å and 3 Cs (1 at 3.11 and 2 at 3.15 Å)", "O2": "1 U at 1.83 Å and 3 Cs (2 at 3.03 and 1 at 3.22 Å)", "O3": "3 U (2 at 2.22 and 1 at 2.29 Å)", "F": "2 U at 2.50 Å (103° apart) and 3 Cs (1 at 3.12 and 2 at 3.51 Å)"}, "shortest_distances_of_other_pairs_Å": {"U–U": 3.79, "Cs–Cs": 3.92}, "lowest_mixture_of_other_formulas": [{"formula": "Cs4U5O17", "space_group": "Pbcn", "share_of_atoms": 0.542, "formation_energy_eV_per_atom": -3.082}, {"formula": "Cs2UO2F4", "space_group": "C2/m", "share_of_atoms": 0.375, "formation_energy_eV_per_atom": -3.363, "structure_is_from": "Alexandria"}, {"formula": "UO3", "space_group": "I4/mmm", "share_of_atoms": 0.083, "formation_energy_eV_per_atom": -3.24, "structure_is_from": "our own calculations"}], "energy_above_that_mixture_meV_per_atom": 26}, "notes_on_the_results": {"notes": ["Through its 5 O and 2 F, U shares edges with 4 U. That count leaves out Cs.", "No moments survive from a start with parallel spins.", "The band gap is indirect, from Γ to a point near k = (0.41, 0.27, −0.41). The least direct gap lies at Γ. Here k is in the reciprocal axes of the conventional cell."]}, "run_times": {"relaxation_and_ground_state": ["The learned potential PET-OMat, first guess at the structure, which DFT may not use (12 atoms): 8 s on 4 vCPUs (Intel Xeon).", "r²SCAN single point (12 atoms, 48 k-points, spin-polarised): 3 s on one H100 GPU.", "r²SCAN single point, 2 runs (12 atoms): 10 s (32 k-points) and 27 s (168 k-points) on 4 vCPUs (Intel Xeon).", "r²SCAN relaxation (12 atoms, 48 k-points, 16 steps): 2.6 min on 16 vCPUs (AMD EPYC).", "r²SCAN single point with band energies, 2 runs (12 atoms, 48 k-points): 14 s (bands at 109 k-points) and 14 s (bands at 38 k-points) on 4 vCPUs.", "r²SCAN+SOC single point with band energies, 2 runs (12 atoms, 32 k-points): 19 s (bands at 15 k-points) and 20 s (with a search for the band edges over many further k-points) on 4 vCPUs (AMD EPYC 9R45).", "Together these used 49 vCPU-minutes and 3 s of an H100."]}}